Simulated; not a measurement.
{"formula": "Ba2NiRuO6", "space_group": "Fm-3m", "property": "optical response and colour of a metal", "method": {"name": "r²SCAN+U (U = 2.4 eV on Ni)", "program": "dft", "known_error": "In our tests on 21 metals, its reflectance near 633 nm missed the measured one by 4 percentage points in the median, but by 19 to 28 in copper, TiN and AuAl₂, and in an earlier test by 38 in VN."}, "notes": ["The spectrum is that of independent particles, without local fields or spin–orbit coupling. The free electrons' damping isn't calculated, but taken as 0.1 eV. The transitions between bands are smeared by 0.1 eV, and their lifetimes, which would smooth peaks and dips, are left out.", "A reflectance is a flat surface's at normal incidence, and the colour is that of its mirror reflection in daylight. They and ε are means over polarisations. The film is free-standing and has that mean ε, and the sunlight is AM1.5G. The sphere is far smaller than the wavelength, and a value for a range is a mean over photon energy.", "These are the figures of the magnetic order that is given, and can change much with that order. The plasma energy and colour can be far off if the moments are false.", "The lowest plasmon is taken as the first energy at which ε₁ rises through zero with an ε₂ under 2, or under 5 if that zero is sharp. The strongest peak of energy loss can lie far higher.", "The remaining notes are on the crystal's structure and ground state.", "r²SCAN+U can choose the wrong magnetic order, or give one to a crystal that really has none."], "caution": "The crystal's structure or ground state is in some doubt; see the notes after the results.", "values": {"unscreened_plasma_energy_of_free_electrons_eV": 1.27, "lowest_plasmon_eV": 0.62, "interband_onset_eV": null, "width_of_clear_window_above_plasmon_eV": 0.45, "reflectance_percent": {"450 nm": 37, "550 nm": 33, "633 nm": 32, "650 nm": 31}, "permittivity_at_633_nm": {"ε1": 10, "ε2": 5.7}, "interband_ε2": {"0.5 eV": 1.2, "0.75 eV": 0.23, "1 eV": 0.74, "1.25 eV": 1.3, "1.5 eV": 1.7, "2 eV": 5.9, "3 eV": 5.1, "5 eV": 3.1}, "colour_CIELAB": {"L*": 64, "a*": -2, "b*": -5, "C*": 5}, "sunlight_absorbed_by_an_opaque_piece_percent": 73, "daylight_through_a_10_nm_film_percent": 46, "absorption_of_a_small_sphere_in_water_um2_per_um3": {"400 to 700 nm": 17, "700 to 1350 nm": 1.6}, "mean_interband_ε2_from_800_to_2500_nm": 0.92}, "structure": {"cell": {"a": 8.025}, "sites": [["Ba", "8c", 0.25, 0.25, 0.25], ["Ni", "4a", 0, 0, 0], ["Ru", "4b", 0.5, 0.5, 0.5], ["O", "24e", 0.2597, 0, 0]], "relaxed_in": "r²SCAN+U (U = 2.4 eV on Ni)", "starting_structure": "a calculated one from the Alexandria database"}, "ground_state": {"method": "r²SCAN+U", "program": "dft", "energy_above_hull_meV_per_atom": 21, "magnetic_order": "ferromagnetic"}, "notes_on_the_results": {"notes": ["With the transitions between bands, the lowest plasmon lies at 0.62 eV, where the mean ε₁ rises through zero and ε₂, with the free electrons' part, is 1.0.", "Up to 8 eV, the mean ε₂ of the transitions between bands has local peaks of 10 at 2.6 eV, 6.1 at 4.5 eV and 4.3 at 5.8 eV. It is already over 1 at 0.3 eV, the lowest energy that is looked at, so no onset is given. But it falls under 1 higher up. Counting only energies below 5 eV, it stays there longest from 0.52 eV, and that stretch ends at 1.07 eV. It stays under 1 from the plasmon up to 1.07 eV, which is a clear window of 0.45 eV.", "Between 0.5 and 5 eV, a small sphere of it in water absorbs with its most prominent peak at 3.05 eV, where its cross-section for each volume is 45 μm² per μm³ and ε is 0.05 + 4.4i. The sphere's plasmon needs ε₁ near −3.5 and a small ε₂.", "The remaining notes are on the crystal's structure and ground state.", "Learned potentials relaxed some other structures of this formula and put them higher, and DFT didn't calculate them, so one may still be lower.", "The Ru ions lie on a symmetry axis and, by a rough count from the net moment, may have their d level partly filled. Uniform strains that split it led to no clearly lower state, but no run started from a Jahn–Teller distortion that alternates from ion to ion. So r²SCAN+U could have missed a gap that needs such a distortion, or an order of the orbitals or charges.", "The crystal comes out as a metal with its U, which suits insulators: a U favours moments, and an order of charges or orbitals that would open a gap can be missed.", "The ground state leaves out spin–orbit coupling, which is strong on Ru, and can change or remove the moments, and with them the order and any gap."]}, "run_times": {"this_property": ["r²SCAN+U single point with independent-particle optics (10 atoms, 864 k-points, 110 bands, k·p interpolation between the k-points, spin-polarised): 87 s on 4 vCPUs (Intel Xeon)."]}}